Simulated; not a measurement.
{"formula": "K2U2HfS6", "space_group": "C2/m", "property": "electric field gradients and quadrupole couplings", "method": {"name": "r²SCAN+rVV10", "program": "dft", "known_error": "In our tests on 74 crystals, none a known magnet or with a U, 83 quadrupole couplings lay typically 10% from the measured ones, but small ones can be far off, and in four salts with nearly degenerate d orbitals Fe's Mössbauer splittings were mostly 1.6 to 3 times too large."}, "notes": ["The gradients are for atoms at rest. Vzz is the tensor's principal value of largest size. A coupling is the size of eQVzz/h, for the isotope's tabulated quadrupole moment Q (Stone, IAEA, INDC(NDS)-0833, 2021). A site's number counts its element's sites in the structure's order.", "Spin–orbit coupling is left out, which can move the gradients at and beside U and Hf. In our tests it moved some heavy elements' by next to nothing, and Bi's in Bi₂Se₃ by over half.", "The remaining notes are on the crystal's structure and ground state.", "A partly filled 5f shell has several states in r²SCAN, and a calculation can end in one that is up to 0.1 eV per atom above the lowest, with another gap and another ranking of the magnetic orders.", "The ground state's moments on uranium are the spins alone, without the orbital moments that spin–orbit coupling brings. The real moments on uranium, and their order, may be quite different, or they may vanish.", "r²SCAN puts the filled 5f levels of uranium too high and the empty ones too low, which can close a gap, and then makes its magnetic order unreliable.", "r²SCAN+rVV10 can give a metal moments that are too large, or that the real one lacks, and can choose the wrong order."], "caution": "Some of these results are doubtful; see the notes after them.", "values": {"sites": {"K": {"Vzz_1e21_V_per_m2": -1.69, "asymmetry": 0.14, "Vzz_axis": "at 48° to its shortest bond (to S)", "isotope": "39K", "quadrupole_coupling_size_MHz": 2.47, "highest_NQR_line_MHz": 1.24}, "U": {"Vzz_1e21_V_per_m2": null}, "Hf": {"Vzz_1e21_V_per_m2": -2.76, "asymmetry": 0.71, "isotope": "177Hf", "quadrupole_coupling_size_MHz": 225, "highest_NQR_line_MHz": 45.5}, "S1": {"Vzz_1e21_V_per_m2": 1.68, "asymmetry": 0.25, "isotope": "33S", "quadrupole_coupling_size_MHz": 2.83, "highest_NQR_line_MHz": 1.43}, "S2": {"Vzz_1e21_V_per_m2": 2.17, "asymmetry": 0.23, "isotope": "33S", "quadrupole_coupling_size_MHz": 3.64, "highest_NQR_line_MHz": 1.84}}}, "structure": {"cell": {"a": 6.9, "b": 11.754, "c": 7.76, "beta": 107.34}, "sites": [["K", "4g", 0, 0.1711, 0], ["U", "4h", 0, 0.3349, 0.5], ["Hf", "2c", 0, 0, 0.5], ["S", "4i", 0.2383, 0, 0.3], ["S", "8j", 0.223, 0.1559, 0.6995]], "relaxed_in": "r²SCAN+rVV10", "starting_structure": "a calculated one from the Alexandria database"}, "ground_state": {"method": "r²SCAN+rVV10", "program": "dft", "energy_above_hull_meV_per_atom": 33, "magnetic_order": "ferromagnetic", "kind_of_order_is_decided_in_this_method": false}, "notes_on_the_results": {"notes": ["In 10²¹ V/m², Vzz comes out as +14.7 (asymmetry 0.05) at U. That isn't given as a value, since the f shell may be partly filled, and this calculation can't be relied on for which of its orbitals are filled.", "At Hf, S1 and S2, a coarser mesh of k-points may change the gradient by up to a quarter, or by 0.04 × 10²¹ V/m² where it is small.", "The gradients are those of the magnetic state, whose order, uneven filling of the orbitals or slight distortion can give a site a gradient or an asymmetry that the structure's symmetry forbids. Where it makes a site's atoms differ, the largest is given. Vzz runs from +2.10 to +2.17 at S2. An NQR line leaves out the hyperfine field of that order, which would split it.", "The remaining notes are on the crystal's structure and ground state.", "The magnetic order is undecided, since an order that lay near or below parallel spins in rougher runs has no final run on this structure.", "The ground state's bands, in r²SCAN+rVV10, touch or overlap only slightly, and that functional can close a real gap.", "Spin–orbit coupling takes the ground state's density of states at the Fermi level from 0.08 to 0.05 per eV per atom."]}, "run_times": {"this_property": ["r²SCAN+rVV10 single point with electric field gradients, with its SCF unconverged, 2 runs (22 atoms, spin-polarised): 29 min (180 k-points) and 47 min (336 k-points) on 16 vCPUs (Intel Xeon).", "r²SCAN+rVV10 single point with electric field gradients, 2 runs (22 atoms, spin-polarised): 23 min (180 k-points) and 59 min (336 k-points) on 32 vCPUs (Intel Xeon).", "Together these used 64 vCPU-hours."]}}